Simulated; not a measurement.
{"subject": "Diffusion of one W adatom on Mo(110) with Mn in a quarter of its top layer", "series": ["Adatoms on Mo(110) with Mn in a quarter of its top layer, in which the adatom changes", "W adatoms on Mo(110), with a solute in a quarter of its top layer, in which the solute changes"], "substrate": "The cell has Mn₄Mo₆₀ and one adatom, in 10.84 × 10.84 Å at 109°, and is 22.1 Å high. It was cut from the bcc crystal (a = 3.130 Å in PBEsol), with close-packed rows along x, and its lowest 32 atoms are held. The added element's arrangement is a chosen model, p(2×2), and wasn't compared with others, such as mixed, clustered or misfitted ones. In PBEsol the slab's moments of over 0.3 μB are all parallel. The clean slab was relaxed in each semilocal method, also from one random shake, which found nothing lower by over 0.02 eV. No other reconstruction was tried, whatever the real face does.", "method": {"PBEsol": "Plane-wave PAW in the DFT code, with a cutoff of 420 eV (the middle of a smooth one), 3 × 3 k-points centred on Γ, Gaussian smearing of 0.15 eV extrapolated to zero, and a dipole correction. Spin is collinear, with a free moment. Each site and saddle is converged to 0.03 eV/Å on DFT's own forces, and each saddle's DFT curvature along its path is negative or nearly zero, unless a doubt says otherwise. Forces had an SCF tolerance of 1e-6 eV an atom, which is looser than the default. Each energy had the default, and the program's search for lower electronic states. In a magnetic slab that search keeps the order of the slab's moments.", "r²SCAN+rVV10": "Converged in the same way at its own lattice constant (+0.4%), with a cutoff of 510 eV. Its points began at PBEsol's, and it had no search of its own for other sites or paths.", "RPBE": "Converged in the same way at its own lattice constant (+1.4%), with a cutoff of 420 eV. Its points began at PBEsol's, and it had no search of its own for other sites or paths.", "search": "The learned potential PET-OMat-S v1.0.0, corrected to this case's 34 PBEsol points, proposed the structures. From 13 unlike places it found 3 sites and traced 9 paths between sites, and 3 exchanges with one surface atom, of which DFT followed the lowest if it came within about 0.6 eV of the hops. Every energy here is DFT's, but which sites a saddle joins, and the stability of each point in other directions, rest on that corrected potential.", "left_out": "The energies have no zero-point or thermal part, and no spin–orbit coupling. The cell is neutral, and the surface has no defects but those named."}, "known_errors": ["No measurement on a strained, capped, alloyed or partly covered metal was compared. Against 87 measured barriers on flat faces, mostly of metals, r²SCAN+rVV10's median error is 26% (0.08 eV), more often too high than too low, which misses our mark of 20%. Between cases that share an adatom or a substrate and differ by over 0.1 eV, it has the right order in 169 of 186 pairs, with a mean error of 47% of the mean difference. The measurements have errors too, and those of different laboratories sometimes differ severalfold. On the 67 that all three have, the median errors are 25% in r²SCAN+rVV10, 26% in PBEsol and 19% in RPBE.", "Against 26 measured adsorption energies of metal atoms, nearly all on metals, r²SCAN+rVV10's median error is 26% (0.53 eV; always guessing the measured median gives 15%), and it binds too strongly in 21. That misses our mark of 10%.", "A harder search from other starts, begun on another potential, was made for 24 random cases of this sort. It changed none of 31 barriers by over 0.03 eV, and 2 more had a value in only one of the searches. Rearranged structures are only met by chance, and it met one over 0.1 eV below the usual search's lowest in 1 of those cases. In one its lowest site was 1.6 eV (20%) higher.", "In 15 random cases on flat metals, two more layers with a finer k-mesh and more vacuum changed barriers by a mean of 0.01 eV (2% of their mean size) and at most 0.03 eV, and adsorption energies by a mean of 0.04 eV (1% or less of their mean size) and at most 0.14 eV. In 1 case the larger cell gave no barrier. In one more the two cells' lowest sites were unlike structures, 2.8 eV apart.", "In 11 random cases on flat metals, a wider cell changed barriers by a mean of 0.01 eV (3% of their mean size) and at most 0.07 eV, and adsorption energies by a mean of 0.04 eV (1% of their mean size) and at most 0.11 eV. In one more the two cells' lowest sites were unlike structures, 1.1 eV apart."], "meanings": "An adsorption energy is from the clean slab and the free atom, and is negative where the atom binds. A barrier for hopping is the highest saddle on the lowest route that was found from the adatom's lowest site to a copy of it, less that site's energy. A structure counts as rearranged, and not as a site, if an atom of the slab has left its place, or if the adatom lies over 2 Å below where it would touch the slab from above (by covalent radii). In an exchange the adatom takes a surface atom's place, and that atom becomes the adatom. Its barrier also counts from the lowest site.", "energies_eV": {"barrier for hopping, in the easiest direction": {"PBEsol": 1.316, "r²SCAN+rVV10": 0.596, "RPBE": 0.893}, "barrier for exchange with a surface atom": {"PBEsol": 1.356, "r²SCAN+rVV10": 2.157, "RPBE": 1.723}, "adsorption energy": {"PBEsol": -7.699, "r²SCAN+rVV10": -6.16, "RPBE": -6.098}}, "agreement_between_methods": ["The barrier for hopping spans 0.720 eV among these 3 methods, or 77% of their mean size.", "The adsorption energy spans 1.601 eV among these 3 methods, or 24% of their mean size.", "Of the easiest hop and exchange, the easiest hop is lower in PBEsol, r²SCAN+rVV10 and RPBE.", "They agree on the sign of each energy that more than one of them gives."], "rates_per_second": {"about": "At 25, 100, 250 and 400 °C, for crossing one copy of that saddle from the site that its barrier counts from, by transition-state theory with no tunnelling or recrossing. Every method takes PBEsol's prefactors, which treat the adatom alone, on a held slab, as a quantum harmonic oscillator. The prefactors haven't been checked against measurements, and an error of 0.1 eV in a barrier changes a rate 49-fold at 25 °C and 5.6-fold at 400 °C.", "hopping, in the easiest direction": {"prefactor": "2.1e12, 2.1e12, 2.1e12, 2.1e12 (from vibrations of 2.5, 2.9 and 5.0 THz at the site, and 3.2 and 5.5 THz across the saddle)", "PBEsol": "1.2e-10, 3.5e-6, 4.3e-1, 2.9e2", "r²SCAN+rVV10": "1.7e2, 1.8e4, 3.7e6, 7.1e7", "RPBE": "1.7e-3, 1.8e0, 5.1e3, 4.2e5", "fastest_over_slowest": "1.5e12, 5.3e9, 8.6e6, 2.5e5"}, "exchange with a surface atom": {"prefactor": "2.1e12, 2.1e12, 2.1e12, 2.1e12 (assumed to be that for hopping in the easiest direction, so these rates may be tenfold off or more)", "PBEsol": "2.5e-11, 1.0e-6, 1.8e-1, 1.4e2", "r²SCAN+rVV10": "7.1e-25, 1.5e-17, 3.4e-9, 1.5e-4", "RPBE": "1.5e-17, 1.1e-11, 5.2e-5, 2.6e-1", "fastest_over_slowest": "3.5e13, 6.6e10, 5.2e7, 9.9e5"}}, "routes_in_PBEsol": {"barrier for hopping, in the easiest direction": "Routes of this height span the whole plane. On the corrected potential one of them has 3 moves, of 3.1, 1.0 and 1.6 Å, and advances by (1.8, -5.1) Å.", "barrier for exchange with a surface atom": "On the corrected potential the Mo atom that is pushed out ends 4.5 Å from where the adatom was."}, "sites_and_saddles_in_PBEsol": {"lowest site": {"place": "0.3 Å from a long bridge (the lattice's own site)", "nearest_neighbours_A": "1 Mn at 2.21, 1 Mo at 2.55, 2 Mo at 2.58", "height_over_the_clean_slab's_outermost_atom_A": 1.51, "most_displaced_atom_of_the_slab": "Mn, by 0.25 Å", "adatom's_Bader_charge_e": -0.13, "adatom's_Hirshfeld_moment_muB_along_the_top_layer's": -0.01, "change_in_the_work_function_eV": -0.28, "atoms_around_the_adatom_A": "W 0.00 0.00 0.00; Mn -0.84 -1.18 -1.67; Mo 1.19 1.69 -1.49; Mo 1.92 -0.95 -1.44; Mo -1.54 1.49 -1.44; Mo 0.20 0.28 -3.61; Mo -3.36 -0.99 -1.49; Mo 0.19 -3.49 -1.49"}, "saddle of the hop": {"energy_over_the_lowest_site_eV": 1.316, "place": "a short bridge", "nearest_neighbours_A": "1 Mo at 2.32, 1 Mo at 2.35", "height_over_the_clean_slab's_outermost_atom_A": 1.8, "most_displaced_atom_of_the_slab": "Mn, by 0.18 Å", "adatom's_Bader_charge_e": -0.15, "adatom's_Hirshfeld_moment_muB_along_the_top_layer's": -0.07, "change_in_the_work_function_eV": -0.28, "adatom's_rough_share_of_the_motion_along_the_path": 0.92, "atoms_around_the_adatom_A": "W 0.00 0.00 0.00; Mo 0.56 -1.36 -1.79; Mo -0.40 1.41 -1.83; Mn -2.11 -1.19 -1.72; Mo 2.26 1.20 -1.70; Mo -3.09 1.32 -1.77; Mn 3.28 -1.28 -1.85; Mo -1.27 -0.01 -3.94; Mo 1.46 0.03 -3.89"}, "saddle of the exchange": {"energy_over_the_lowest_site_eV": 1.356, "nearest_neighbours_A": "1 Mn at 2.14, 1 Mo at 2.37, 1 Mo at 2.55", "height_over_the_clean_slab's_outermost_atom_A": 0.76, "most_displaced_atom_of_the_slab": "Mo, by 0.86 Å", "adatom's_Bader_charge_e": -0.17, "adatom's_Hirshfeld_moment_muB_along_the_top_layer's": -0.02, "change_in_the_work_function_eV": 0.02, "adatom's_rough_share_of_the_motion_along_the_path": 0.52, "atoms_around_the_adatom_A": "W 0.00 0.00 0.00; Mn -0.10 1.93 -0.93; Mo 1.09 -2.05 -0.47; Mo -1.96 -1.45 -0.77; Mo 2.57 1.26 -0.71; Mo -1.00 -0.02 -2.80; Mo -2.69 1.23 -0.73; Mo 1.63 0.00 -2.71; Mo 3.58 -1.23 -0.74; Mo -0.11 -2.62 -2.86; Mo 0.83 2.59 -2.96; Mo -1.00 -3.94 -0.76; Mo -1.08 3.96 -0.68"}, "end of the exchange": {"nearest_neighbours_A": "1 Mo at 2.62, 2 Mo at 2.67, 1 Mo at 2.72, 1 Mo at 2.74, 1 Mn at 2.75, 1 Mn at 2.76, 1 Mo at 3.04, 1 Mo at 3.07, 1 Mo at 3.12, 1 Mo at 3.13", "height_over_the_clean_slab's_outermost_atom_A": 0.06, "most_displaced_atom_of_the_slab": "Mo, by 2.71 Å, with its neighbours 1 Mn at 2.17, 1 Mo at 2.56, 1 W at 2.62, 1 Mo at 2.63 Å", "place": "in the place of the atom that it pushed out", "adatom's_Bader_charge_e": -0.04, "adatom's_Hirshfeld_moment_muB_along_the_top_layer's": -0.1, "change_in_the_work_function_eV": -0.29, "atoms_around_the_adatom_A": "W 0.00 0.00 0.00; Mo 1.51 -1.55 1.48; Mo -0.94 -1.27 -2.16; Mo 0.84 1.35 -2.15; Mo 2.72 0.14 -0.03; Mo -2.74 0.04 -0.05; Mn -0.96 2.58 -0.11; Mn 0.73 -2.66 -0.21; Mo 1.75 -1.24 -2.16; Mo -1.80 -2.49 -0.03; Mo 1.71 2.61 -0.04; Mo -1.85 1.31 -2.16"}}, "clean_surface": {"work_function_eV": {"PBEsol": 4.61, "r²SCAN+rVV10": 4.63, "RPBE": 4.33}, "top_layer's_d_band_centre_from_the_Fermi_level_eV": {"PBEsol": {"Mn": -0.44, "Mo": -0.19}}, "largest_Hirshfeld_moment_of_an_atom_muB": {"PBEsol": 2.71, "r²SCAN+rVV10": 3.72, "RPBE": 3.26}}, "free_atom": {"moment_muB": {"PBEsol": 6.0, "r²SCAN+rVV10": 6.0, "RPBE": 6.0}, "note": "Each is that method's lowest state, while the real atom has 4 unpaired electrons (by ASE's table)."}, "run_times": ["r²SCAN+rVV10 relaxation of a bulk metal in the DFT code (1 atoms): 9 s on 8 vCPUs (AMD EPYC).", "r²SCAN+rVV10 relaxation of a clean slab (64 atoms): 978 s on 16 vCPUs (AMD EPYC).", "PBEsol relaxation of a bulk metal in the DFT code (1 atoms): 7 s on 8 vCPUs (AMD EPYC).", "PBEsol relaxation of a clean slab, 2 runs (64 atoms): 43 to 471 s each on 16 vCPUs (AMD EPYC).", "search for sites and paths on the learned potential PET-OMat-S v1.0.0 (65 atoms): 250 s on 8 vCPUs (Intel Xeon).", "PBEsol single points that steer the search in the DFT code, 9 runs (65 atoms): 256 to 950 s each on 16 vCPUs (AMD EPYC, AMD EPYC 9755, Intel Xeon).", "search for sites and paths on the learned potential PET-OMat-S v1.0.0, corrected to the DFT points so far, 4 runs (65 atoms): 142 to 480 s each on 8 vCPUs (AMD EPYC, Intel Xeon).", "PBEsol points that settle a minimum, and its search for lower states, in the DFT code, 2 runs (65 atoms): 713 to 829 s each on 16 vCPUs (AMD EPYC).", "PBEsol points that settle a saddle, and its search for lower states, in the DFT code, 3 runs (65 atoms): 851 to 1,339 s each on 16 vCPUs (AMD EPYC, Intel Xeon).", "PBEsol single point of a clean slab, with the search for lower states, in the DFT code (64 atoms): 823 s on 16 vCPUs (AMD EPYC).", "PBEsol states of a free atom in the DFT code (1 atoms): 13 s on 8 vCPUs (AMD EPYC).", "PBEsol single points for the adatom's vibrations in the DFT code, 2 runs (65 atoms): 564 to 586 s each on 16 vCPUs (AMD EPYC 9755).", "r²SCAN+rVV10 single point of a clean slab, with the search for lower states, in the DFT code (64 atoms): 1,138 s on 16 vCPUs (AMD EPYC).", "r²SCAN+rVV10 states of a free atom in the DFT code (1 atoms): 32 s on 8 vCPUs (AMD EPYC).", "r²SCAN+rVV10 points that settle a minimum, and its search for lower states, in the DFT code (65 atoms): 1,431 s on 16 vCPUs (AMD EPYC).", "r²SCAN+rVV10 points that settle a saddle, and its search for lower states, in the DFT code, 2 runs (65 atoms): 1,584 to 2,318 s each on 16 vCPUs (AMD EPYC).", "RPBE relaxation of a bulk metal in the DFT code (1 atoms): 7 s on 8 vCPUs (AMD EPYC).", "RPBE relaxation of a clean slab, 2 runs (64 atoms): 44 to 506 s each on 16 vCPUs (AMD EPYC).", "RPBE single point of a clean slab, with the search for lower states, in the DFT code (64 atoms): 485 s on 16 vCPUs (AMD EPYC).", "RPBE states of a free atom in the DFT code (1 atoms): 13 s on 8 vCPUs (AMD EPYC).", "RPBE points that settle a minimum, and its search for lower states, in the DFT code (65 atoms): 992 s on 16 vCPUs (Intel Xeon).", "RPBE points that settle a saddle, and its search for lower states, in the DFT code, 2 runs (65 atoms): 789 to 1,764 s each on 16 vCPUs (AMD EPYC)."]}